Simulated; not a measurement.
{"formula": "As2Te2Se", "space_group": "R-3m", "property": "band gap", "method": {"name": "HSE06, without phonons or spin–orbit coupling, but for the values that name the coupling", "program": "dft"}, "notes": ["HSE06's band edges were sought on its k-mesh, at points where the ground state's bands lie at or near their edges, and where its own levels pointed to a narrower gap. So a place that symmetry doesn't fix is usually taken from those bands, and is only rough.", "The change that spin–orbit coupling makes to the gap is from HSE06 made self-consistent with it.", "In our tests on 16 gaps under 4 eV, HSE06 with the coupling was 0.2 eV narrower than measured on average, and it can be 1 eV narrower in an ionic crystal.", "Coordinates of k are in the reciprocal axes of the conventional cell."], "values": {"band_gap_eV": 0.82, "gap_type": "indirect", "valence_top_at": "near k = (0, 0.18, 1.4)", "conduction_bottom_at": "Γ", "least_direct_gap_eV": 0.9, "least_direct_gap_at": "Γ", "band_gap_with_spin_orbit_eV": 0.63, "least_direct_gap_with_spin_orbit_eV": 0.67}, "measured": ["Measured on As2SeTe2 (amorphous): optical gap 1.2 eV (absorption gap extrapolated to 0 K).", "Measured on As2SeTe2 (amorphous): optical gap 0.83 eV (298 K, glass; edge at 15% transmission, 0.178 cm thick (absorption about 8 cm-1), optical transmission).", "Measured on As2SeTe2 (amorphous): optical gap 0.89 eV (optical absorption edge)."], "structure": {"cell": {"a": 3.954, "c": 29.546}, "sites": [["As", "6c", 0, 0, 0.3898], ["Te", "6c", 0, 0, 0.2221], ["Se", "3a", 0, 0, 0]], "relaxed_in": "r²SCAN+rVV10", "starting_structure": "a calculated one, made by putting other elements into a structure from the Materials Project or the Crystallography Open Database and relaxing it with the learned potential PET-OMat"}, "ground_state": {"method": "r²SCAN+rVV10", "program": "dft", "energy_above_hull_meV_per_atom": 1, "band_gap_eV": 0.6, "band_gap_with_spin_orbit_eV": 0.42, "magnetic_order": "none"}, "notes_on_the_results": {"on_the_method": {"known_error": "In our tests on 27 semiconductors to which it gave under 1 eV, HSE06 missed the measured gap by 0.2 eV on average."}}, "run_times": {"this_property": ["HSE06 single point with band energies, 2 runs (5 atoms): 13 s (49 k-points, bands at 1 k-point) and 83 s (121 k-points, bands at 9 k-points) on 16 vCPUs (AMD EPYC).", "HSE06+SOC single point with band energies (5 atoms, 49 k-points, bands at 1 k-point): 96 s on 16 vCPUs (Intel Xeon).", "Together these used 51 vCPU-minutes."]}}